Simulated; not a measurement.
{"formula": "CsBiF6", "space_group": "R-3", "property": "doping limits", "method": {"name": "r²SCAN supercells of the charged native defects, at one k-point, corrected for their size, and set against HSE06's band edges", "program": "VASP 6.6.1, with our DFT code for the band edges and the permittivity, and pydefect 0.10.1 for the correction", "known_error": "Where two crystals' limits differed by 0.75 eV or more, the one with the lower value had reached the higher measured carrier density in 26 of 26 p-type pairs, mostly against three oxides, and 36 of 47 n-type ones, and in wide gaps the limits can be too hopeful by 0.7 eV or more."}, "notes": ["The limits are from vacancies of Cs, Bi and F; the vacancy of a whole BiF₆ ion; interstitial Cs, Bi and F; the antisites F on Cs, F on Bi, Cs on F, Bi on F, Bi on Cs and Cs on Bi. Net charges are in brackets, with any spin. With its electrons paired, each is taken at its usual charges, or, if it has none, at growing charges of both signs, up to one that is too great for it, and beyond 4 only as far as its ions' full charges lead. Unpaired electrons are tried where one of those states has a level for them. A listed state needn't be the defect's stable one anywhere in the gap, and at a high charge may include carriers that the host traps beside it. No molecular ion was calculated as an interstitial. The supercell has 48 atoms, and its images lie 9.6 Å apart. There, at one mean-value k-point, away from Γ, VASP relaxed 62 defect structures with PBEsol, and then, with r²SCAN, each defect's best at each charge that it held. A relaxation stops, often at its first step in the second functional, once it is predicted to gain under 4 meV more in the first or 8 meV in the second, and that gain is counted. One that runs out of steps may have up to 50 meV left. The size correction (after Kumagai and Oba) uses a static permittivity of 5.0 to 5.3 by axis.", "A limit is the Fermi level at which the first of these native defects costs nothing, and says nothing of whether a dopant dissolves or is shallow. The growth may be as rich in F as the element is at 0 K, and isn't limited by the hot gas.", "The remaining notes are on the crystal's structure and ground state.", "The gap of a halide in r²SCAN is typically 25 to 35% too narrow, by our tests."], "caution": "Some of these results are doubtful; see the notes after them.", "values": {"host_band_gap_eV": 5.4, "p_type_limit_above_valence_band_eV": 0.98, "n_type_limit_below_conduction_band_eV": null, "growth_for_these_limits": "the best for each doping", "are_only_lower_bounds": true}, "structure": {"cell": {"a": 7.975, "c": 8.173}, "sites": [["Cs", "3a", 0, 0, 0], ["Bi", "3b", 0, 0, 0.5], ["F", "18f", 0.0503, 0.2229, 0.6456]], "relaxed_in": "r²SCAN", "starting_structure": "a measured one from the Crystallography Open Database"}, "ground_state": {"method": "r²SCAN", "program": "our DFT code", "energy_above_hull_meV_per_atom": 0, "magnetic_order": "none"}, "notes_on_the_results": {"notes": ["Aligned by the mean electrostatic potential, HSE06's valence-band top lies 1.10 eV below r²SCAN's, and its conduction-band bottom 0.41 eV above r²SCAN's, whose gap is 3.89 eV with the supercell's settings. These values leave out spin–orbit coupling, which widens the ground state's gap by 0.02 eV. The chemical potentials are bounded by the crystal's competing phases, calculated in our DFT code with r²SCAN at 0 K. Any lower form of its own formula is ignored.", "p-type limit: 0.98 eV, counted from the valence-band top into the gap. With the Fermi level there, the BiF₆ vacancy (+) costs nothing. This is in the growth that favours p-type doping most, with chemical potentials, counted from the elements at 0 K, of −7.66 eV for Cs, −11.64 eV for Bi and 0.00 eV for F, in equilibrium with F₂ and solid BiF₅ from the Materials Project.", "In that growth, with the Fermi level at the valence-band top, the formation energies, in the order in which the donors would pin it, are −0.98 eV for the BiF₆ vacancy (+), −0.66 eV for interstitial F (+), −0.39 eV for the F vacancy (+), 0.23 eV for F on Bi (2+) and 1.20 eV for F on Bi (+, spin 1/2). For interstitial Cs (+), interstitial Bi (5+), interstitial Bi (3+), F on Bi (3+), Cs on F (2+), Bi on F (2+), Bi on F (4+), Bi on F (6+), Bi on Cs (4+) and Bi on Cs (2+) there is only a rough estimate from PBEsol, by which each would pin the Fermi level later. Around the BiF₆ vacancy (+), its 6 nearest Cs (at first 4.09 to 4.80 Å away) move about 0.1 Å outwards, counted from where the ion's middle was.", "n-type limit: not settled, since the whole cell rearranged around the Bi vacancy (5−) and Cs on Bi (4−), which might pin first. The structures that did settle put it at 0.08 eV or more, counted from the conduction-band bottom into the gap. With the Fermi level at that value, interstitial F (−) costs nothing. This is with chemical potentials, counted from the elements at 0 K, of −4.80 eV for Cs, −6.59 eV for Bi and −1.32 eV for F, in equilibrium with solid Cs₃BiF₈ from Alexandria and solid CsBi₃F₁₀ from Alexandria. The limit depends on how stable solid Cs₃BiF₈ and solid CsBi₃F₁₀ really are, for which only a predicted structure was used.", "In that growth, with the Fermi level at the conduction-band bottom, the formation energies, in the order in which the acceptors would pin it, are −0.08 eV for interstitial F (−), 0.19 eV for the Cs vacancy (−), 0.31 eV for the F vacancy (−), 0.76 eV for F on Cs (2−), 2.84 eV for F on Cs (4−, spin 1), 3.64 eV for F on Cs (5−, spin 3/2), 2.20 eV for F on Cs (−, spin 1/2) and 7.42 eV for F on Bi (2−, spin 1). Where a defect costs more at a greater charge, by these energies it never takes that charge with the Fermi level in the gap. For F on Bi (4−), F on Bi (6−), F on Bi (−) and F on Bi (3−) there is only a rough estimate from PBEsol, by which each would pin the Fermi level later. Interstitial F (−) has 1 Bi at 2.10 Å, 2 F at 2.39 to 2.47 Å and 1 Cs at 2.91 Å, and one F atom has moved 1.0 Å away from it.", "HSE06 often falls short in a gap this wide. DD-RSH-CAM, a hybrid whose exact exchange follows the crystal's screening in r²SCAN, puts the band edges 9.1 eV apart, by our DFT code and without spin–orbit coupling. With its edges in place of HSE06's, the same defects would give a p-type limit of 3.63 eV. That can't be trusted across so large a difference, but the limits from HSE06 are probably too hopeful.", "F on Cs (2+), F on Cs (+), F on Bi (4+) and Cs on F (4+) are left out, since each doesn't hold that charge here, and takes electrons from the valence band or from distant atoms. F on Cs (3−), Cs on F (2−) and Bi on F (2−) are left out, since each doesn't hold that charge here, and gives electrons to the conduction band or to distant atoms. Whether a defect holds a charge was tested only in PBEsol or r²SCAN, so a state that is left out might be held with the Fermi level between r²SCAN's band edge and HSE06's. The p-type limit lies beyond r²SCAN's own band edge, so such a state could pin the Fermi level sooner. One of the runs for each of F on Bi (2+) and F on Bi (2−, spin 1) gave no usable energy, so a cheaper form may have been missed.", "A self-trapped hole in the perfect crystal, which isn't counted here, costs nothing with the Fermi level 1.51 eV above the valence-band top, so by this method it pins the Fermi level there first."]}, "run_times": {"this_property": ["Our DFT code, r²SCAN single point (8 atoms, 81 k-points): 3 s on 4 vCPUs (AMD EPYC 9R45).", "Our DFT code, HSE06 single point with band energies (8 atoms, 54 k-points, bands at 1 k-point): 17 s on 16 vCPUs (Intel Xeon).", "Our DFT code, r²SCAN single point with band energies (8 atoms, 128 k-points, bands at 4 k-points): 7 s on 4 vCPUs (Intel Xeon).", "Our DFT code, r²SCAN DFPT Γ-point phonons, permittivity and Born charges with their ground state (8 atoms, 81 k-points, further k-points of its own for the field's response): 14 s on 16 vCPUs (AMD EPYC).", "pydefect, finite-size charge corrections, 74 runs: 2 to 4 s each on 4 vCPUs, summing to 3.0 min.", "Our DFT code, r²SCAN DFPT permittivity and Born charges with their ground state (8 atoms, 81 k-points, further k-points of its own for the field's response): 9 s on 16 vCPUs (AMD EPYC).", "Our DFT code, RPA@r²SCAN dielectric matrix at one q-point with its ground state (8 atoms, 4 k-points, 626 empty bands, 150 eV screening cutoff): 9 s on 16 vCPUs (Intel Xeon).", "Our DFT code, DD-RSH-CAM single point (8 atoms, 54 k-points): 22 s on 16 vCPUs (Intel Xeon).", "Our DFT code, DD-RSH-CAM's screened stand-in single point with band energies (8 atoms, 54 k-points, bands at 1 k-point): 28 s on 16 vCPUs (Intel Xeon).", "Its runs, timed or not, include those on the perfect crystal, and any on an element, but not those behind its hull of competing phases."]}}